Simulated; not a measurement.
{"formula": "Y8Ag2Ga", "space_group": "C2/m", "property": "electric field gradients and quadrupole couplings", "method": {"name": "r²SCAN", "program": "dft", "known_error": "In our tests on 74 crystals, none a known magnet or with a U, 83 quadrupole couplings lay typically 10% from the measured ones, but small ones can be far off, and in four salts with nearly degenerate d orbitals Fe's Mössbauer splittings were mostly 1.6 to 3 times too large."}, "notes": ["The gradients are for atoms at rest. Vzz is the tensor's principal value of largest size. A coupling is the size of eQVzz/h, for the isotope's tabulated quadrupole moment Q (Stone, IAEA, INDC(NDS)-0833, 2021). A site's number counts its element's sites in the structure's order.", "The gradients are those of the magnetic state, whose order, uneven filling of the orbitals or slight distortion can give a site a gradient or an asymmetry that the structure's symmetry forbids. Where it makes a site's atoms differ, the largest is given. An NQR line leaves out the hyperfine field of that order, which would split it."], "caution": "Some of these results are doubtful; see the notes after them.", "structure": {"cell": {"a": 17.831, "b": 5.228, "c": 6.918, "beta": 107.41}, "sites": [["Y", "4i", 0.0918, 0, 0.4536], ["Y", "4i", 0.1679, 0, 0.9783], ["Y", "4i", 0.3024, 0, 0.6833], ["Y", "4i", 0.4707, 0, 0.2163], ["Ag", "4i", 0.3174, 0, 0.2814], ["Ga", "2a", 0, 0, 0]], "relaxed_in": "r²SCAN", "starting_structure": "a calculated one from the Alexandria database"}, "values": {"sites": {"Y1": {"Vzz_1e21_V_per_m2": -1.43, "asymmetry": 0.87}, "Y2": {"Vzz_1e21_V_per_m2": -2.84, "asymmetry": 0.13}, "Y3": {"Vzz_1e21_V_per_m2": 2.42, "asymmetry": 0.31}, "Y4": {"Vzz_1e21_V_per_m2": -1.75, "asymmetry": 0.81}, "Ag": {"Vzz_1e21_V_per_m2": -10.3, "asymmetry": 0.54}, "Ga": {"Vzz_1e21_V_per_m2": 1.56, "asymmetry": 0.96, "Vzz_axis": "at 40° to its shortest bond (to Y)", "isotope": "69Ga", "quadrupole_coupling_size_MHz": 6.46, "highest_NQR_line_MHz": 3.69}}}, "ground_state": {"method": "r²SCAN", "program": "dft", "energy_above_hull_meV_per_atom": 35, "magnetic_order": "ferromagnetic", "kind_of_order_is_decided_in_this_method": false}, "notes_on_the_results": {"notes": ["By Löwdin's projections, Ga's p orbital along the axis of Vzz holds 0.90 electrons, and the two across it 0.93 each on average. These counts move charge from anions to cations, so they compare only between sites with like neighbours, and to about 0.03 electron. In our tests an imbalance of under 0.2 electron followed the gradient poorly.", "At Y1, Y2, Y3, Y4 and Ag, a coarser mesh of k-points may change the gradient by up to a quarter, or by 0.04 × 10²¹ V/m² where it is small.", "Where the asymmetry is near 1, Vzz's sign and axis say little.", "The remaining notes are on the crystal's structure and ground state.", "DFT often gives a metal weak moments that the real one lacks, so this one's may not be real."]}, "run_times": {"this_property": ["r²SCAN single point with electric field gradients, 2 runs (11 atoms, spin-polarised): 53 s (315 k-points) and 1.8 min (648 k-points) on 16 vCPUs (AMD EPYC).", "r²SCAN single point (11 atoms, 315 k-points, spin-polarised): 68 s on 16 vCPUs (AMD EPYC).", "Together these used 61 vCPU-minutes."]}}